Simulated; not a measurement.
{"formula": "MnPd", "space_group": "P4/mmm", "property": "relaxed structure and ground state", "method": {"name": "vdW-DF-cx", "program": "VASP 6.6.1", "in_general": "The crystal is relaxed with density functional theory in VASP, a plane-wave PAW code, using vdW-DF-cx, a nonlocal van der Waals functional, with spin. DFT starts from a learned potential's guess (PET-MAD or PET-OMat) where that lies near the starting structure, and from the starting structure too where the guess goes far. A few collinear magnetic orders are tried wherever a moment survives, and the relaxation keeps the starting symmetry unless such an order lowers it. All this is at 0 K, for perfectly ordered crystals, without zero-point energy, spin–orbit coupling or a Hubbard U. VASP gives the energies, forces and stresses, and our own optimiser moves the atoms and the cell, with the stress corrected for the finite cutoff.", "caveats": ["This functional's exchange is a GGA's, which makes a magnetic insulator's gap far too narrow, or closes it. In our test rev-vdW-DF2 gave NiCl₂ 1.0 eV, where HSE06 gave 4.2."]}, "notes": ["This functional's exchange is a GGA's, which makes a magnetic insulator's gap far too narrow, or closes it. In our test rev-vdW-DF2 gave NiCl₂ 1.0 eV, where HSE06 gave 4.2."], "structure": {"cell": {"a": 2.764, "c": 3.67}, "sites": [["Mn", "1a", 0, 0, 0], ["Pd", "1d", 0.5, 0.5, 0.5]], "relaxed_in": "vdW-DF-cx", "starting_structure": "a calculated one from the Materials Project", "before_relaxation": {"space_group": "Pm-3m", "cell": {"a": 3.11}, "sites": [["Mn", "1a", 0, 0, 0], ["Pd", "1b", 0.5, 0.5, 0.5]]}}, "values": {"volume_Å3_per_atom": 14.01, "density_g_per_cm3": 9.56, "formation_energy_eV_per_atom": -0.278, "band_gap_eV": 0.0, "magnetic_order": "antiferromagnetic", "net_spin_moment_μB_per_formula_unit": 0.0, "largest_atomic_spin_moment_μB": 3.69}, "measured": ["Measured at an unlisted temperature: a = 2.877 Å and c = 3.585 Å (Philosophical Magazine, Serie 8 16, 1063, 1967; COD 1522067). The relaxed volume is 5.5% smaller."], "notes_on_the_results": {"notes": ["Relaxed MnPd: space group P4/mmm, 2 atoms in the primitive cell, 14.01 Å³ per atom, 9.56 g/cm³", "The crystal began in space group Pm-3m with 2 atoms in the primitive cell, and lost some of that symmetry.", "Neighbours: Mn has 8 Pd at 2.68 Å and 4 Mn at 2.76 Å [cuboctahedron]. Pd has 8 Mn at 2.68 Å and 4 Pd at 2.76 Å [cuboctahedron].", "Formation energy: −0.278 eV per atom, from antiferromagnetic fcc Mn (space group Fm-3m, not its usual form) and fcc Pd (space group Fm-3m).", "Magnetism: antiferromagnetic, with no net moment. Spins are opposed in all of the Mn–Mn pairs at 2.76 Å and in none at 3.67 Å. The spins form alternating (110) layers, 2.0 Å apart. The moments within atomic spheres, whose radii are about 0.4 of each atom's shortest bond and so grow with it, are Mn ±3.69 μB.", "This is the lowest state found from seven collinear starts. On the structure relaxed from parallel spins, rougher runs with fewer k-points give the states these energies in meV per Mn, by the share of Mn–Mn pairs that are opposed: all at 3.08 Å, −74; this order (2/3 at 3.08 Å), −51; half at 3.08 Å, −28; 5/6 at 3.08 Å, −24; parallel, 0. With each relaxed and with the full k-points, this state lies 311 meV per Mn below parallel spins. The order that is lowest in the list was relaxed too, and ended clearly higher. The list leaves out further states, from −24 up.", "This order ends lower than in the list, after a relaxation that strains the crystal by up to 17.6%.", "Band gap (vdW-DF-cx): none, so it is a metal. Its electrons could fill whole bands, but these overlap the next by at least 1.60 eV. The density of states at the Fermi level, averaged over about 0.1 eV, is 0.17 per eV per atom."]}, "run_times": {"this_calculation": ["VASP, vdW-DF-cx single point, 11 runs (spin-polarised, light settings): from 18 s (2 atoms, 128 k-points) to 3.1 min (8 atoms, 432 k-points) on 16 vCPUs, summing to 12 min.", "The learned potential PET-OMat, finite-difference Hessian to precondition DFT's relaxation, 6 runs: from 6 s (2 atoms) to 9 s (4 atoms) on 4 vCPUs (AMD EPYC), summing to 49 s.", "VASP, vdW-DF-cx relaxation, 6 runs (spin-polarised): from 70 s (2 atoms, 1,458 k-points, 3 steps) to 6.5 min (4 atoms, 320 k-points, 8 steps) on 16 vCPUs, summing to 17 min.", "VASP, vdW-DF-cx single point with band energies (4 atoms, 1,936 k-points, bands at 207 k-points, spin-polarised): 3.2 min on 16 vCPUs (Intel Xeon).", "Together these used 8.5 vCPU-hours."]}}